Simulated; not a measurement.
{"formula": "ScSbSe", "space_group": "P4/nmm", "property": "dilute substitutional solute", "of": {"solute": "Ir"}, "method": {"name": "r²SCAN supercell, relaxed in a fixed cell and corrected for its strain", "program": "dft", "known_error": "In pure non-magnetic metals, plain r²SCAN missed 22 measured heats of solution by 0.13 eV on average and up to 0.5, 32 changes of volume by 0.6 Å³ and up to 3.8, with transition metals' the worst, and 18 bindings with a vacancy by 0.07 eV and up to 0.2, and all three heats at saturation were 0.3 to 0.7 eV too high; no compound was checked."}, "notes": ["One atom of Ir took the place of one of Sb or Se or Sc in a supercell of 48 atoms that repeats every 10.9 Å, and the atoms were relaxed in the fixed cell. Each of three unlike sites was calculated.", "The values leave out spin–orbit coupling."], "caution": "Some of these results are doubtful; see the notes after them.", "structure": {"origin_choice": 2, "cell": {"a": 3.855, "c": 9.831}, "sites": [["Sc", "2c", 0.25, 0.25, 0.1325], ["Sb", "2c", 0.25, 0.25, 0.4415], ["Se", "2c", 0.25, 0.25, 0.8557]], "relaxed_in": "r²SCAN", "starting_structure": "a calculated one from the Alexandria database"}, "values": {"replaces": "Sb", "heat_of_solution_from_its_element_eV": 0.05, "chemical_potential_of_the_replaced_atom_for_that_heat_from_its_element_eV": 0.0, "heat_of_solution_at_saturation_eV": 1.66, "change_of_volume_Å3_per_solute_atom": -6.8}, "ground_state": {"method": "r²SCAN", "program": "dft", "energy_above_hull_meV_per_atom": 103, "magnetic_order": "none"}, "notes_on_the_results": {"notes": ["Its heat of solution on Sb is 0.05 eV, counted from fcc Ir (space group Fm-3m). By these energies the host lies above a mixture of other phases, and so can't grow in equilibrium. The conditions that those would set stand in for its growth, with a chemical potential, counted from the element at 0 K, of 0.00 eV for Sb. The heat would be 1.02 eV on Se and 1.50 eV on Sc. At saturation the heat on Sb is 1.66 eV, with chemical potentials, counted from the elements at 0 K, of −1.61 eV for Ir and 0.00 eV for Sb, in equilibrium with elemental Sb and solid IrSb₃ from the Materials Project. The higher the heat at saturation, the less dissolves. The host lies 103 meV per atom above its competing phases of other formulas, and is taken as level with them for the chemical potentials, which is a convention: setting them by the host and some of those phases could move a heat by many times that much.", "With the Ir on Sb, relaxing moves the nearest atoms: 4 Sb by 0.18 Å inwards; 1 Sc by 1.06 Å inwards. The Ir ends 0.39 Å off the site, and as nearest neighbours has 1 Sc at 2.37 Å and 4 Sb at 2.65 Å. By the cell's stress and the host's bulk modulus, each atom of Ir would shrink the crystal by 6.8 Å³, or 28% of a mean atom's volume. The Ir has next to no moment.", "On Se the Ir would change the volume by −3.4 Å³, and has 5 Sc at 2.66 Å. On Sc it would change the volume by +7.1 Å³, ends 1.43 Å off the site, and has 3 Se at 2.46 to 2.50 Å and 3 Sc at 2.61 to 2.74 Å.", "No site between the atoms was calculated. Each cell was relaxed again after the Ir had been pushed 0.3 Å off its place, so that no symmetry could hold it. That lowered the cell's energy by 1.11 eV for the lone Ir on Sc, and the results above are for that form. A lower form may still have been missed. Zero-point motion and the entropy of vibrations are left out."]}, "run_times": {"this_property": ["Choice of a supercell: 2 s on 16 vCPUs (AMD EPYC).", "r²SCAN single point, 3 runs (6 atoms, 1,176 k-points): 16 s each on 4 vCPUs (Intel Xeon), summing to 48 s.", "r²SCAN single point, 8 runs (48 atoms): from 18 s (16 k-points, spin-polarised) to 4.5 min (147 k-points) on 16 vCPUs, summing to 13 min.", "r²SCAN relaxation in a fixed cell, 12 runs (48 atoms, 16 k-points): from 13 s (4 steps) to 13 min (spin-polarised, 16 steps) on 16 vCPUs, summing to 25 min.", "Together these used 10 vCPU-hours.", "Its runs, timed or not, include those on the perfect crystal, but not any shared ones behind its elements' energies and its competing phases."]}}